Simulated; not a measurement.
{"formula": "Ca2Ir2Si", "space_group": "C2/c", "property": "surface energy and work function", "of": {"face": "(1 1 -1)", "termination": "Ca, with Si at 0.26 Å beneath it as cut"}, "method": {"name": "r²SCAN on a slab", "program": "dft", "known_error": "In our r²SCAN tests, work functions were 0.2 eV too low on average and up to 0.7 (37 faces of 16 crystals), and five elements' mean surface energies within 21% of measurement; compounds' are untested."}, "notes": ["The surface stress is rough: in our test on one face of a metal, it went from 0.8 to 1.9 N/m with the mesh and the thickness.", "The cut breaks 12.7 Ca–Ir (2.99 to 3.12 Å), 8.5 Ca–Si (3.40 to 3.42 Å), 6.4 Ca–Ca (3.40 to 3.51 Å), 4.2 Ir–Si (2.39 Å) and 2.1 Ir–Ir (3.04 Å) bonds per nm², besides 8.5 Ca–Si (3.73 Å) contacts, for the two new faces together.", "The slab is bare and stoichiometric. A learned potential (PET-OMat) chose its cut and starting positions, from which r²SCAN relaxed it. A reconstruction may have been missed, and no other thickness was tried.", "The values leave out spin–orbit coupling."], "values": {"surface_energy_J_per_m2": 1.08, "work_function_eV": 2.9, "tensile_surface_stress_averaged_over_directions_N_per_m": 0.9, "outer_atoms_move_out_from_slab_middle_A": {"Ca": 0.0}}, "structure": {"cell": {"a": 9.675, "b": 5.821, "c": 7.288, "beta": 100.45}, "sites": [["Ca", "8f", 0.1459, 0.1313, 0.1388], ["Ir", "8f", 0.1324, 0.3571, 0.51], ["Si", "4e", 0, 0.5647, 0.25]], "relaxed_in": "r²SCAN", "starting_structure": "a measured one from the Crystallography Open Database", "slab": {"atoms": 30, "thickness_A": 12.8, "surface_cell": {"a": 5.65, "b": 8.5, "gamma": 79.7}}}, "ground_state": {"method": "r²SCAN", "program": "dft", "energy_above_hull_meV_per_atom": 0, "magnetic_order": "none"}, "run_times": {"this_property": ["The learned potential PET-OMat, first guess at the structure, which DFT may not use (10 atoms): 9 s on 4 vCPUs (Intel Xeon).", "The learned potential PET-OMat, screening and relaxations of candidate slabs, 3 runs (at most 112 atoms): from 35 s (1 face) to 2.9 min (15 faces) on 16 vCPUs (Intel Xeon), summing to 4.1 min.", "r²SCAN relaxation in a fixed cell, 4 runs (cell with vacuum): from 51 s (20 atoms, 49 k-points, 5 steps) to 1.7 min (40 atoms, 28 k-points, 6 steps) on 16 vCPUs (AMD EPYC), summing to 4.5 min.", "r²SCAN single point, 8 runs: from 23 s (10 atoms, 10×10×10 k-mesh) to 96 s (40 atoms, 60 k-points, cell with vacuum) on 16 vCPUs (AMD EPYC), summing to 7.3 min.", "Together these used 4.2 vCPU-hours.", "These runs were for 4 cuts of its faces together."]}}